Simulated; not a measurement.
{"title": "On chlorinated monoclinic HfO₂(-111), with 9.2 Cl per nm², one Hf atom takes 3 CH₃ in exchange for the surface's halide", "sort": "ligand exchange", "process": "A model of a step in thermal atomic layer etching. Materials and reagents are varied systematically, so this pair needn't be a known or workable etch.", "surface": "chlorinated monoclinic HfO₂(-111), with 9.2 Cl per nm². The reacting atom is one of the top Hf atoms, chosen for its bonds to Cl. As prepared it has 4 O and 3 Cl as neighbours, of which no Cl is terminal. But the starting surface here is a rebuilt form that a search found, 0.76 eV below the prepared one in r²SCAN+rVV10, in which the Hf atom has already come out onto the surface, 3.2 Å from its site, and has 5 Cl and 1 O as neighbours. Some O and Cl have also changed sites.", "notation": "Each energy is that of its equation's right side less the left, so it's negative where energy is released. What isn't in square brackets is a gas.", "series": [{"series": "On surfaces of HfO₂ that end in a halide, a metal atom takes 3 CH₃ in exchange for the surface's halide", "what_changes": "the face or the site", "here": "chlorinated monoclinic HfO₂(-111), with 9.2 Cl per nm²"}, {"series": "On chlorinated monoclinic HfO₂(-111), with 9.2 Cl per nm², one Hf atom takes 3 of an anionic ligand in exchange for the surface's halide", "what_changes": "the ligand", "here": "CH₃"}, {"series": "On chlorinated monoclinic HfO₂(-111), with 9.2 Cl per nm², one Hf atom takes one CH₃ after another", "what_changes": "their number", "here": 3}], "method": {"slab": "The slab was cut from the bulk crystal, with 3 trilayers, of which the lowest is held. Some of the top layer's O were each exchanged for two Cl, at places that were sought with the learned potential PET-MAD and ranked in r²SCAN+rVV10. Its back has the same ending, which is held too. For this record DFT relaxed all but the 42 held atoms of the slab's 120 (Hf₃₆O₆₀Cl₂₄), in a periodic cell of 11.87 by 12.09 Å at 114° (1.31 nm²) that is 30 Å high.", "dft": "Plane-wave PAW DFT in our DFT code, with a cutoff of 570 eV (around which the plane waves fade out), the Γ point alone, Gaussian smearing of 0.02 eV and a dipole correction. Each gas is one molecule in a box, at the same cutoff. Structures were converged on r²SCAN+rVV10's own forces, to 0.03 eV/Å unless a doubt says otherwise, by our optimiser, in which a learned potential only chooses the next point. Each energy is then a single point with a search for lower electronic states, magnetic ones included. The values in HSE06-D3(BJ), rev-vdW-DF2, RPBE and ωB97M-V are such single points on r²SCAN+rVV10's structures, and not those methods' own minima or saddles. RPBE has no dispersion term, so can put a state that dispersion binds, as it does a large adsorbed molecule, far too high.", "search": "Each changed surface was searched with the potential PET-MAD-S 1.6, learned from r²SCAN without spin, with D3(BJ) added, in 288 to 528 relaxations from random starts, short hot dynamics, ligands placed anew and hops of anions. Only forms in which every ligand is whole and bonded to the reacting atom, and no other metal atom has moved by over 1.6 Å, were counted. Those counts include a deeper search, from new starts and with more moves of anions, for the starting surface, the surface with 2 CH₃ on its Hf atom and 2 Cl fewer, the surface with 3 CH₃ on its Hf atom and 3 Cl fewer and the surface without its Hf atom and 4 Cl. The prepared surface stays the start unless DFT puts another form over 0.1 eV lower. The vacancy was also searched without the limit on moves, which gained 0.1 eV at most. More starts were then made from these states' forms and their relatives' (with other ligands, or more or fewer, on this slab or a like one), and most were first relaxed and ranked with a second learned potential. Such a start led DFT to the given form of [the starting surface], [the surface with 2 CH₃ on its Hf atom and 2 Cl fewer] and [the surface with 3 CH₃ on its Hf atom and 3 Cl fewer]. This record's counts and times leave out that ranking, and the starts that weren't kept. Molecules' shapes and spins were searched with the learned potential OrbMol-v2. DFT relaxed the lowest one or few of each, and its own lowest is given. A lower form may exist."}, "known_errors": ["This sort missed our check against the temperatures at which chlorosilanes and TiCl₄ begin to etch fluoride powders, which tests only an order. Over 17 cases, the energy of an atom's whole removal from one flat face in r²SCAN+rVV10 put 28 of 38 like pairs (74%) in the measured order, where the mark was 75% and chance gives 50%. Those cases rest on seven slabs, and no other ligand or sort of surface was tested.", "A search with twice the effort and another seed led DFT to a form of one of the changed surfaces over 0.1 eV lower in 11 of 46 repeated cases (by up to 1.33 eV). Those repeats were made without any deeper search. On halides, slabs with 1.5 to 2.1 times the atoms changed 12 cases' energies by 0.076 eV on average (2.1% of their mean size), and by at most 0.22. VASP, on the same structures and where it found the same total moments, changed 26 cases' energies by 0.035 eV on average (1.3% of their mean size), and by at most 0.18. A finer k-mesh changed 24 cases' energies by 0.007 eV on average (0.2% of their mean size), and by at most 0.08.", "With two or more ligands on the atom, one search alone can miss a far lower form. ", "Molecules and crystals passed our check of the changes between like cases, against measured or tabulated enthalpies, which include the vibrations that these energies lack. r²SCAN+rVV10's mean errors, with their shares of the enthalpies' mean size, were 0.17 eV (5%) for 19 sublimations of halides, 0.10 eV (9%) for 13 gaseous dimers and adducts, 0.31 eV (33%) for 9 gas reactions that each exchange two to four F for Cl (half of it from InF₃ alone) and 0.33 eV (35%) for 4 reactions that form gaseous acetylacetonates. In the first two groups its values mostly lie above the enthalpies. On r²SCAN+rVV10's structures the four shares were 4, 8, 50 and 52% in HSE06-D3(BJ); 11, 10, 39 and 46% in rev-vdW-DF2; 43, 42, 41 and 53% in RPBE; 4, 5, 35 and 24% in ωB97M-V.", "Energies are electronic ones, extrapolated to no smearing, with no zero-point, thermal or entropy terms and no spin–orbit coupling. They hold for this slab and coverage, and the slab's size wasn't varied for this case.", "These are differences between minima. No barrier was calculated, nor any decomposition of the ligands, and each gas is the one written molecule, though some would condense or form larger ones."], "doubts": ["Its Cl are crowded, as close as about 3 Å, so taking one off also releases strain."], "values": [{"quantity": "energy to take up the last ligand from its acid", "definition": "[the surface with 2 CH₃ on its Hf atom and 2 Cl fewer] + CH₄ → [the surface with 3 CH₃ on its Hf atom and 3 Cl fewer] + HCl", "eV": {"r²SCAN+rVV10": 2.53, "HSE06-D3(BJ)": 2.48, "rev-vdW-DF2": 2.42, "RPBE": 2.38, "ωB97M-V": 2.51}, "agreement": "The 4 methods with dispersion agree on the sign, and span 0.11 eV, or 4% of r²SCAN+rVV10's value. RPBE, without dispersion, has the same sign as r²SCAN+rVV10."}, {"quantity": "energy for the atom to leave with its ligands", "definition": "[the surface with 3 CH₃ on its Hf atom and 3 Cl fewer] → [the surface without its Hf atom and 4 Cl] + HfCl(CH₃)₃", "eV": {"r²SCAN+rVV10": 2.18, "HSE06-D3(BJ)": 2.37, "rev-vdW-DF2": 1.76, "RPBE": -0.08, "ωB97M-V": 2.38}, "agreement": "The 4 methods with dispersion agree on the sign, and span 0.62 eV, or 28% of r²SCAN+rVV10's value. RPBE, without dispersion, has the opposite sign to r²SCAN+rVV10."}, {"quantity": "energy for the atom to leave as its plain halide", "definition": "[the starting surface] → [the surface without its Hf atom and 4 Cl] + HfCl₄", "eV": {"r²SCAN+rVV10": 2.27, "HSE06-D3(BJ)": 2.53, "rev-vdW-DF2": 1.85, "RPBE": 0.02, "ωB97M-V": 2.51}, "agreement": "The 4 methods with dispersion agree on the sign, and span 0.68 eV, or 30% of r²SCAN+rVV10's value."}, {"quantity": "energy of the whole removal from this site", "definition": "[the starting surface] + 3 CH₄ → [the surface without its Hf atom and 4 Cl] + HfCl(CH₃)₃ + 3 HCl", "eV": {"r²SCAN+rVV10": 8.93, "HSE06-D3(BJ)": 9.0, "rev-vdW-DF2": 8.28, "RPBE": 6.37, "ωB97M-V": 8.96}, "agreement": "The 4 methods with dispersion agree on the sign, and span 0.72 eV, or 8% of r²SCAN+rVV10's value. RPBE, without dispersion, has the same sign as r²SCAN+rVV10."}], "notes": ["In the search for the surface with 2 CH₃ on its Hf atom and 2 Cl fewer, the learned potential met a form 0.87 eV below the given one, in which a ligand broke up or bonded to another atom than a metal's, and which DFT didn't calculate. That potential is unreliable where electrons pass to such a metal: it put a hydride on ZrF₄ 2.2 eV lower with its H moved to an F, which in r²SCAN+rVV10 is 2.7 eV higher.", "With 2 CH₃, a form with a ligand on a neighbouring atom may lie lower.", "In the search for the surface with 3 CH₃ on its Hf atom and 3 Cl fewer, the learned potential met a form 1.74 eV below the given one, in which a ligand broke up or bonded to another atom than a metal's, and which DFT didn't calculate. That potential is unreliable where electrons pass to such a metal: it put a hydride on ZrF₄ 2.2 eV lower with its H moved to an F, which in r²SCAN+rVV10 is 2.7 eV higher.", "With 3 CH₃, a form with a ligand on a neighbouring atom may lie lower.", "Around the vacancy, 1 of the surface's own O has changed site. That state's energy includes this, on which the methods can differ much."], "states": {"about": "All of these are r²SCAN+rVV10's, unless a key names another method. An atom's number is its place in the cell, and a bonded neighbour is any atom within about 1.3 times the sum of the covalent radii. A slab's gap and edges are those of the whole thin slab at its k-points, surface states and underside included, so they aren't the material's own. Where a molecule has no bound empty level, its LUMO is a state of its box. The dipole is the whole cell's, and is positive where its positive end is on top. Numbers differ from state to state. Positions are those of the reacting atom, its ligands and their bonded neighbours, or of the atoms around a vacancy, with the vacuum along +z.", "each": [{"state": "the starting surface", "formula": "Hf₃₆O₆₀Cl₂₄", "other_starts_relaxed_by_dft_lie_higher_by_eV": [0.72, 0.72, 0.75, 0.76], "bonded_neighbours_Å": {"Hf107": "O104 2.06, Cl109 2.29, Cl110 2.34, Cl120 2.50, Cl114 2.52, Cl116 2.86"}, "bonds_that_tie_it_to_the_surface_Å": {"Hf107": [2.06, 2.5, 2.52, 2.86]}, "bader_charges_e": {"Hf107": 2.5}, "gap_eV": {"r²SCAN+rVV10": 3.55, "HSE06-D3(BJ)": 4.51}, "band_edges_from_the_vacuum_eV": {"r²SCAN+rVV10": {"highest_filled": -7.9, "lowest_empty": -4.36}, "HSE06-D3(BJ)": {"highest_filled": -8.5, "lowest_empty": -4.0}}, "dipole_e_Å": -0.1, "positions_Å": "O104 6.71 9.08 15.71; Hf107 6.29 8.54 17.65; Cl109 7.94 8.76 19.23; Cl110 4.61 7.65 19.00; Cl114 7.03 6.25 16.92; Cl116 3.93 8.69 16.04; Cl120 5.54 10.93 17.63"}, {"state": "the surface with 2 CH₃ on its Hf atom and 2 Cl fewer", "formula": "Hf₃₆C₂H₆O₆₀Cl₂₂", "other_starts_relaxed_by_dft_lie_higher_by_eV": [0.66, 0.66, 0.66, 1.07, 1.07, 1.07, 1.18], "bonded_neighbours_Å": {"Hf107": "O104 2.10, C119 2.16, C123 2.19, Cl118 2.51, Cl112 2.52, Cl114 2.99"}, "bonds_that_tie_it_to_the_surface_Å": {"Hf107": [2.1, 2.51, 2.52, 2.99]}, "ligands'_bonds_to_metal_atoms_Å": ["CH₃: C119–Hf107 2.16", "CH₃: C123–Hf107 2.19"], "rise_from_its_starting_place_Å": 0.03, "bader_charges_e": {"Hf107": 2.41, "C119": -0.55, "C123": -0.52, "sum over the ligands": -1.01}, "gap_eV": {"r²SCAN+rVV10": 3.02, "HSE06-D3(BJ)": 3.98}, "dipole_e_Å": 0.19}, {"state": "the surface with 3 CH₃ on its Hf atom and 3 Cl fewer", "formula": "Hf₃₆C₃H₉O₆₀Cl₂₁", "other_starts_relaxed_by_dft_lie_higher_by_eV": [0.58, 0.68, 0.68, 1.03, 1.03, 1.03, 1.03], "bonded_neighbours_Å": {"Hf107": "O104 2.10, C118 2.18, C122 2.21, C126 2.30, H127 2.34, Cl112 2.60, Cl114 2.88"}, "bonds_that_tie_it_to_the_surface_Å": {"Hf107": [2.1, 2.6, 2.88]}, "ligands'_bonds_to_metal_atoms_Å": ["CH₃: C118–Hf107 2.18", "CH₃: C122–Hf107 2.21", "CH₃: C126–Hf101 2.60, C126–Hf107 2.30"], "rise_from_its_starting_place_Å": -0.04, "bader_charges_e": {"Hf107": 2.4, "C118": -0.55, "C122": -0.51, "C126": -0.66, "sum over the ligands": -1.62}, "gap_eV": {"r²SCAN+rVV10": 2.96, "HSE06-D3(BJ)": 3.92}, "band_edges_from_the_vacuum_eV": {"r²SCAN+rVV10": {"highest_filled": -6.84, "lowest_empty": -3.88}, "HSE06-D3(BJ)": {"highest_filled": -7.44, "lowest_empty": -3.52}}, "dipole_e_Å": 0.24, "positions_Å": "Hf101 5.32 10.67 15.01; O104 6.66 9.06 15.57; Hf107 6.31 8.70 17.60; Cl112 7.10 6.32 16.92; Cl114 3.85 8.74 16.11; C118 7.81 8.93 19.16; H119 7.98 9.97 19.49; H120 8.79 8.53 18.87; H121 7.47 8.36 20.03; C122 4.77 7.70 18.83; H123 5.30 7.20 19.64; H124 4.06 8.40 19.29; H125 4.17 6.94 18.32; C126 5.53 10.86 17.59; H127 5.07 10.45 18.51; H128 6.40 11.44 17.91; H129 4.77 11.60 17.33"}, {"state": "CH₄", "formula": "CH₄", "bonded_neighbours_Å": {"H1": "C2 1.09"}, "bader_charges_e": {"H1": -0.01, "C2": 0.02}}, {"state": "HCl", "formula": "HCl", "bonded_neighbours_Å": {"H1": "Cl2 1.28"}, "bader_charges_e": {"H1": 0.29, "Cl2": -0.29}}, {"state": "the surface without its Hf atom and 4 Cl", "formula": "Hf₃₅O₆₀Cl₂₀", "other_starts_relaxed_by_dft_lie_higher_by_eV": [0.0, 0.34, 0.34, 0.5], "bonded_neighbours_Å": {"Cl115": "Hf94 2.48, Hf101 2.60", "O104": "Hf88 1.93, Hf101 1.98", "Hf101": "O104 1.98, O98 1.98, O77 2.00, O93 2.15, O87 2.29, Cl115 2.60", "Hf94": "O99 2.06, O85 2.11, O82 2.12, O93 2.16, O73 2.22, Cl115 2.48, Cl111 2.68", "Cl108": "Hf59 2.53, Hf89 2.55", "Cl109": "Hf95 2.54, Hf100 2.62", "Hf89": "O105 2.04, O80 2.05, O85 2.20, O83 2.25, O71 2.34, Cl114 2.38, Cl108 2.55", "Hf88": "O104 1.93, O84 2.08, O92 2.14, O79 2.20, O72 2.24, O87 2.26, Cl113 2.69"}, "gap_eV": {"r²SCAN+rVV10": 3.48, "HSE06-D3(BJ)": 4.45}, "dipole_e_Å": 0.34, "positions_Å": "Hf88 2.24 9.04 14.48; Hf89 7.80 5.41 14.71; Hf94 8.46 9.37 14.71; Hf101 5.12 10.62 14.81; O104 3.85 9.27 15.52; Cl108 5.81 6.82 13.96; Cl109 3.71 5.14 16.27; Cl115 6.57 9.03 16.29"}, {"state": "HfCl(CH₃)₃", "formula": "HfC₃H₉Cl", "bonded_neighbours_Å": {"Hf1": "C3 2.18, C11 2.18, C7 2.18, Cl2 2.34"}, "bader_charges_e": {"Hf1": 2.29, "Cl2": -0.67, "C3": -0.54, "C7": -0.54, "C11": -0.54}, "homo_lumo_gap_eV": {"r²SCAN+rVV10": 5.09, "HSE06-D3(BJ)": 6.06}, "positions_Å": "Hf1 7.98 7.91 8.09; Cl2 6.54 6.50 6.91; C3 7.35 10.00 8.01; H4 6.33 10.14 8.38; H5 8.01 10.62 8.63; H6 7.39 10.39 6.99; C7 8.10 7.40 10.21; H8 7.15 7.54 10.72; H9 8.40 6.35 10.36; H10 8.84 8.03 10.71; C11 10.01 7.86 7.33; H12 10.07 8.10 6.26; H13 10.64 8.58 7.86; H14 10.47 6.87 7.47"}, {"state": "HfCl₄", "formula": "HfCl₄", "bonded_neighbours_Å": {"Hf1": "Cl5 2.30, Cl4 2.30, Cl2 2.30, Cl3 2.30"}, "bader_charges_e": {"Hf1": 2.39, "Cl5": -0.6}}]}, "run_times": ["r²SCAN+rVV10 relaxation in our DFT code, with the learned potential PET-MAD choosing the steps, 33 runs (115 to 129 atoms): 49 to 279 s each on 16 vCPUs (AMD EPYC, AMD EPYC 9755, Intel Xeon).", "r²SCAN+rVV10 single point in our DFT code, with a search for lower electronic states, 33 runs (115 to 129 atoms): 109 to 557 s each on 16 vCPUs (AMD EPYC, AMD EPYC 9755, Intel Xeon).", "search for low forms with the learned potential PET-MAD and D3(BJ), 8 runs (115 to 129 atoms): 1,049 to 3,705 s each on 16 vCPUs (AMD EPYC, Intel Xeon).", "search for low forms with the learned potential PET-MAD and D3(BJ), 3 runs (115 to 120 atoms): 1,703 to 2,134 s each on 32 vCPUs (AMD EPYC, Intel Xeon).", "rev-vdW-DF2 single point in our DFT code, with a search for lower electronic states, 5 runs (115 to 129 atoms): 59 to 191 s each on 16 vCPUs (AMD EPYC, AMD EPYC 9755).", "RPBE single point in our DFT code, with a search for lower electronic states, 5 runs (115 to 129 atoms): 42 to 152 s each on 16 vCPUs (AMD EPYC, AMD EPYC 9755).", "HSE06-D3(BJ) single point in our DFT code, with a search for lower electronic states, 3 runs (120 to 129 atoms): 22 to 29 s each on one H100.", "ωB97M-V single point in our DFT code, with a search for lower electronic states, 3 runs (120 to 129 atoms): 70 to 77 s each on one H100.", "search for a molecule's low forms with the learned potential OrbMol-v2, 4 runs (2 to 14 atoms): 9 to 35 s each on 8 vCPUs (AMD EPYC, Intel Xeon).", "r²SCAN+rVV10 relaxation of a molecule in our DFT code, with the learned potential OrbMol-v2 choosing the steps, 4 runs (2 to 14 atoms): 12 to 34 s each on 16 vCPUs (AMD EPYC).", "r²SCAN+rVV10 single point of a molecule in our DFT code, with a search for lower electronic states, 4 runs (2 to 14 atoms): 34 to 76 s each on 8 vCPUs (AMD EPYC).", "rev-vdW-DF2 single point of a molecule in our DFT code, with a search for lower electronic states, 4 runs (2 to 14 atoms): 21 to 40 s each on 8 vCPUs (AMD EPYC).", "RPBE single point of a molecule in our DFT code, with a search for lower electronic states, 4 runs (2 to 14 atoms): 9 to 25 s each on 8 vCPUs (AMD EPYC).", "HSE06-D3(BJ) single point of a molecule in our DFT code, with a search for lower electronic states, 2 runs (2 to 5 atoms): 17 to 21 s each on 8 vCPUs (AMD EPYC).", "ωB97M-V single point of a molecule in our DFT code, with a search for lower electronic states, 2 runs (2 to 5 atoms): 60 to 72 s each on 8 vCPUs (AMD EPYC).", "HSE06-D3(BJ) single point in our DFT code, with a search for lower electronic states (115 atoms): 23 s on one H200.", "ωB97M-V single point in our DFT code, with a search for lower electronic states (115 atoms): 60 s on one H200.", "HSE06-D3(BJ) single point of a molecule in our DFT code, with a search for lower electronic states (14 atoms): 10 s on one H200.", "ωB97M-V single point of a molecule in our DFT code, with a search for lower electronic states (14 atoms): 21 s on one H100.", "HSE06-D3(BJ) single point of a molecule in our DFT code, with a search for lower electronic states (5 atoms): 12 s on one H100.", "ωB97M-V single point of a molecule in our DFT code, with a search for lower electronic states (5 atoms): 16 s on one H200.", "HSE06-D3(BJ) single point in our DFT code, with a search for lower electronic states (115 atoms): 547 s on 16 vCPUs (AMD EPYC).", "ωB97M-V single point in our DFT code, with a search for lower electronic states (115 atoms): 2,744 s on 16 vCPUs (AMD EPYC)."]}